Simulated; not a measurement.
{"formula": "Ag2MgPdF6", "space_group": "C2/m", "property": "spin–orbit splittings at the band edges", "method": {"name": "r²SCAN with spin–orbit coupling", "program": "dft", "known_error": "In our tests on 11 semiconductors with no atom heavier than tellurium, r²SCAN's split-off energies were typically 5% under the measured ones (in Carrier and Wei, arXiv:cond-mat/0403409), while its gaps are usually too narrow, and its spin splittings have had only one test against measurement (Sakano et al., arXiv:1205.3005)."}, "notes": ["The bands, and so the gap, were made self-consistent with spin–orbit coupling, with no atom moved.", "The crystal has an inversion, which with time reversal keeps every level twofold, so no band's spins are split.", "Coordinates of k are in the reciprocal axes of the conventional cell.", "The remaining notes are on the crystal's structure and ground state.", "r²SCAN puts Cu's and Ag's filled d levels too high, so such a compound's gap is typically 1 to 2 eV too narrow, and can close."], "values": {"r²SCAN_gap_without_the_coupling_eV": 1.47, "r²SCAN_gap_with_the_coupling_eV": 1.45, "valence_top_at": "zone-boundary point k = (1, 0, −0.5)", "conduction_bottom_at": "near k = (0.04, 0.54, 0)", "valence_spin_splitting_meV": 0, "valence_spin_splitting_coefficient_α_eV_Å": 0, "conduction_spin_splitting_meV": 0, "conduction_spin_splitting_coefficient_α_eV_Å": 0}, "structure": {"cell": {"a": 10.553, "b": 5.428, "c": 4.789, "beta": 106.04}, "sites": [["Ag", "4i", 0.282, 0, 0.7692], ["Mg", "2a", 0, 0, 0], ["Pd", "2d", 0, 0.5, 0.5], ["F", "4i", 0.1695, 0, 0.2862], ["F", "8j", 0.0799, 0.2562, 0.8008]], "relaxed_in": "r²SCAN", "starting_structure": "a calculated one from the Alexandria database"}, "ground_state": {"method": "r²SCAN", "program": "dft", "energy_above_hull_meV_per_atom": 29, "magnetic_order": "none"}, "notes_on_the_results": {"notes": ["Without the coupling, neither edge is a threefold level that lies clear of the other bands, so no split-off energy is given."]}, "run_times": {"this_property": ["r²SCAN+SOC single point with band energies (10 atoms, 75 k-points, with a search for the band edges over many further k-points): 11 s on 16 vCPUs (AMD EPYC)."]}}